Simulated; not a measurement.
{"formula": "Pb3SnTe4", "space_group": "P4/mmm", "property": "phonon spectrum", "method": {"name": "harmonic phonons by finite displacements in r²SCAN+rVV10", "program": "Our DFT code for the forces and phonopy 4.13 for the interpolation, with our own scripts for the force constants and sums", "known_error": "In our tests of r²SCAN, 11 of 136 crystals with a measured structure had an imaginary mode, and in 7 crystals whose lowest mode was at 20i to 73i cm⁻¹, VASP's lay within 9 cm⁻¹ of it."}, "notes": ["The force constants are from frozen waves at 8 distinct wavevectors, on a superlattice that is at least 12 Å across.", "The LO–TO splitting is from Born charges and ε∞ found by perturbation theory in our DFT code with r²SCAN.", "The optical frequencies at Γ are without the shift of the longitudinal modes.", "The zone's boundary is listed only where a wave doubles the cell.", "The dispersion's lines are in the reciprocal axes of the conventional cell, and run from Γ up to the wave that doubles the primitive cell. A point with * is interpolated, which is least sure for the lowest branches, and can make a real mode imaginary. At ζ = 0 the longitudinal modes have their shift for that direction.", "A negative frequency is an imaginary one.", "The vibrations are calculated without spin–orbit coupling, which can shift them with such heavy atoms.", "The remaining notes are on the crystal's structure and ground state.", "Without spin–orbit coupling, the gap in r²SCAN+rVV10 of a compound of Pb, Bi or Po can be far wider than the real one, as it is in PbTe and Bi₂Te₃.", "With spin–orbit coupling a gap in r²SCAN+rVV10 is usually too narrow, so it needn't be nearer the real one than the gap without."], "caution": "Some of these results are doubtful; see the notes after them.", "structure": {"cell": {"a": 4.563, "c": 12.904}, "sites": [["Pb", "1a", 0, 0, 0], ["Pb", "2h", 0.5, 0.5, 0.2508], ["Sn", "1b", 0, 0, 0.5], ["Te", "1c", 0.5, 0.5, 0], ["Te", "1d", 0.5, 0.5, 0.5], ["Te", "2g", 0, 0, 0.2534]], "relaxed_in": "r²SCAN+rVV10", "starting_structure": "a calculated one from the Materials Project"}, "values": {"has_imaginary_modes": true, "most_imaginary_frequency_cm-1": -37, "most_imaginary_at": "Γ", "highest_frequency_cm-1": 126, "optical_frequencies_at_gamma_cm-1": [-37, -37, 13, 24, 24, 25, 25, 30, 30, 37, 56, 56, 67, 67, 70, 70, 72, 78, 80, 98, 110], "highest_longitudinal_frequency_at_gamma_cm-1": 123, "frequencies_at_zone_boundary_cm-1": {"Z": [-32, -32, 15, 15, 16, 16, 26, 26, 32, 32, 47, 48, 55, 56, 56, 65, 67, 67, 70, 70, 87, 91, 114, 126], "M": [-7, -7, 24, 26, 29, 29, 35, 35, 36, 36, 54, 55, 55, 68, 75, 75, 75, 76, 80, 80, 81, 81, 95, 105], "A": [7, 7, 29, 29, 33, 33, 36, 36, 46, 49, 49, 56, 56, 61, 75, 75, 80, 80, 81, 81, 87, 88, 92, 101], "X": [33, 35, 55, 56, 57, 58, 58, 61, 63, 78, 83, 87, 88, 94, 99, 100, 100, 100, 102, 103, 106, 109, 111, 113], "R": [45, 48, 48, 56, 56, 56, 56, 63, 76, 79, 84, 88, 89, 91, 100, 100, 101, 101, 101, 101, 105, 112, 114, 115]}, "dispersion_cm-1": {"(ζ, 0, 0)": {"ζ = 0": [-37, 0, 0, 0, 13, 22, 24, 24, 25, 25, 30, 37, 43, 56, 67, 67, 69, 70, 72, 78, 80, 98, 110, 119], "ζ = 1/8*": [-26, 11, 25, 25, 31, 33, 34, 34, 36, 38, 40, 40, 53, 62, 70, 72, 74, 75, 78, 78, 85, 100, 110, 117], "ζ = 1/4*": [21, 31, 36, 44, 44, 46, 47, 49, 49, 59, 61, 64, 72, 78, 78, 82, 85, 86, 87, 89, 93, 104, 112, 115], "ζ = 3/8*": [29, 37, 48, 54, 54, 54, 56, 58, 58, 76, 78, 80, 81, 88, 92, 95, 96, 97, 98, 100, 100, 108, 112, 113], "ζ = 1/2": [33, 35, 55, 56, 57, 58, 58, 61, 63, 78, 83, 87, 88, 94, 99, 100, 100, 100, 102, 103, 106, 109, 111, 113]}, "(ζ, ζ, 0)": {"ζ = 0": [-37, 0, 0, 0, 13, 22, 24, 24, 25, 25, 30, 37, 43, 56, 67, 67, 69, 70, 72, 78, 80, 98, 110, 119], "ζ = 1/8*": [-23, 15, 16, 28, 29, 31, 36, 39, 45, 45, 50, 55, 61, 69, 71, 73, 77, 79, 80, 86, 89, 101, 111, 116], "ζ = 1/4": [19, 24, 29, 33, 35, 35, 46, 51, 56, 56, 69, 70, 75, 76, 77, 78, 86, 90, 92, 98, 100, 105, 106, 111], "ζ = 3/8*": [17, 26, 30, 30, 35, 36, 50, 51, 52, 53, 56, 57, 73, 74, 76, 77, 79, 81, 81, 90, 92, 93, 97, 106], "ζ = 1/2": [-7, -7, 24, 26, 29, 29, 35, 35, 36, 36, 54, 55, 55, 68, 75, 75, 75, 76, 80, 80, 81, 81, 95, 105]}, "(0, 0, ζ)": {"ζ = 0": [-37, -37, 0, 0, 0, 24, 24, 25, 25, 30, 30, 36, 56, 56, 67, 67, 70, 70, 72, 75, 80, 98, 106, 123], "ζ = 1/8*": [-36, -36, 4, 4, 13, 23, 23, 26, 26, 30, 30, 38, 56, 56, 67, 67, 70, 70, 70, 76, 79, 97, 108, 124], "ζ = 1/4*": [-35, -35, 8, 8, 21, 21, 26, 26, 26, 31, 31, 43, 56, 56, 65, 67, 67, 70, 70, 73, 80, 95, 111, 125], "ζ = 3/8*": [-33, -33, 12, 12, 18, 18, 26, 26, 31, 31, 37, 49, 56, 56, 58, 67, 67, 68, 70, 70, 84, 93, 113, 126], "ζ = 1/2": [-32, -32, 15, 15, 16, 16, 26, 26, 32, 32, 47, 48, 55, 56, 56, 65, 67, 67, 70, 70, 87, 91, 114, 126]}}, "density_of_states": {"bin_width_cm-1": 10, "percent_of_modes": [0, 1, 4, 11, 11, 13, 7, 13, 14, 12, 7, 5, 0], "percent_imaginary": 0.6}, "mean_frequency_cm-1": null, "zero_point_energy_meV_per_atom": null, "vibrational_entropy_J_per_K_mol_atoms": null, "isochoric_heat_capacity_J_per_K_mol_atoms": null}, "measured": ["Measured on Sn0.25Pb0.75Te (alloy, Fm-3m): highest zone-centre phonon 35.7 cm⁻¹ (film, 300 K, infrared reflectivity)."], "ground_state": {"method": "r²SCAN+rVV10", "program": "our DFT code", "energy_above_hull_meV_per_atom": 5, "magnetic_order": "none"}, "notes_on_the_results": {"notes": ["There are imaginary modes at 3 of the 8 wavevectors that were calculated. The lowest calculated mode is 37i cm⁻¹ at Γ. It has 58% of its kinetic energy on Sn and 40% on Te, and moves the atoms mostly perpendicular to c. Sn moves furthest. So the crystal would distort at 0 K, unless zero-point motion prevents it. Heat can make such a structure stable, which harmonic phonons can't show.", "The sums over the modes don't count as values, since they need every mode to be real. With every imaginary mode, which is 0.6% of all, taken as a real one of the same size, the sums over the zone give a mean frequency of 69 cm⁻¹, a zero-point energy of 12.9 meV per atom, and at 298 K an entropy of 54.7 and a heat capacity of 24.7 J/(K·mol of atoms)."]}, "run_times": {"this_property": ["Our DFT code, r²SCAN+rVV10 single point (8 atoms, 256 k-points): 20 s on 4 vCPUs (AMD EPYC).", "Our DFT code, r²SCAN+rVV10 single point, 40 runs: from 10 s (8 atoms, 256 k-points) to 2.5 min (32 atoms, 64 k-points) on 16 vCPUs, summing to 34 min.", "Our DFT code, r²SCAN DFPT permittivity and Born charges with their ground state (8 atoms, 128 k-points, 1,024-point k-mesh for the density and further k-points of its own for the field's response): 58 s on 16 vCPUs (AMD EPYC).", "phonopy, phonon spectrum and thermal properties from given force constants (8 atoms): 2 s on 4 vCPUs (Intel Xeon).", "phonopy, phonon density of states from given force constants (8 atoms): 1 s on 4 vCPUs (Intel Xeon).", "phonopy, phonon dispersion from given force constants (8 atoms): 1 s on 4 vCPUs (Intel Xeon).", "Together these used 9.4 vCPU-hours."]}}